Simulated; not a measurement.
{"formula": "KTh2Se6", "space_group": "Immm", "property": "optical response and colour of a metal", "method": {"name": "r²SCAN+rVV10", "program": "dft", "known_error": "In our tests on 21 metals, its reflectance near 633 nm missed the measured one by 4 percentage points in the median, but by 19 to 28 in copper, TiN and AuAl₂, and in an earlier test by 38 in VN."}, "notes": ["The spectrum is that of independent particles, without local fields or spin–orbit coupling. The free electrons' damping isn't calculated, but taken as 0.1 eV. The transitions between bands are smeared by 0.1 eV, and their lifetimes, which would smooth peaks and dips, are left out.", "The lowest plasmon is taken as the first energy at which ε₁ rises through zero with an ε₂ under 2, or under 5 if that zero is sharp. The strongest peak of energy loss can lie far higher. Over 8 eV ε₁ often grazes zero, so the plasmon can be many eV wide, and another zero could have counted. Its energy hasn't been tested against measurement."], "caution": "Some of these results are doubtful; see the notes after them.", "structure": {"cell": {"a": 4.214, "b": 5.564, "c": 21.825}, "sites": [["K", "2a", 0, 0, 0], ["Th", "4j", 0.5, 0, 0.3237], ["Se", "4i", 0, 0, 0.2275], ["Se", "8l", 0, 0.2456, 0.399]], "relaxed_in": "r²SCAN+rVV10", "starting_structure": "a calculated one from the Materials Project"}, "values": {"unscreened_plasma_energy_of_free_electrons_eV": 3.97, "least_unscreened_plasma_energy_over_polarisations_eV": 0.16, "polarisation_of_plasmon_and_onset": "along b", "lowest_plasmon_eV": 14.71, "interband_onset_eV": 1.49, "reflectance_percent": {"450 nm": 23, "550 nm": 29, "633 nm": 34, "650 nm": 34}, "permittivity_at_633_nm": {"ε1": 3.5, "ε2": 1.8}, "dip_in_reflectance": {"wavelength_nm": 440, "reflectance_percent": 23}, "interband_ε2": {"0.5 eV": 0.0, "0.75 eV": 0.0, "1 eV": 0.0, "1.25 eV": 0.0, "1.5 eV": 0.42, "2 eV": 1.5, "3 eV": 2.1, "5 eV": 5.3}, "colour_CIELAB": {"L*": 61, "a*": 4, "b*": 9, "C*": 10}, "sunlight_absorbed_by_an_opaque_piece_percent": 63, "daylight_through_a_10_nm_film_percent": 70, "width_of_hyperbolic_range_eV": 1.62, "absorption_of_a_small_sphere_in_water_um2_per_um3": {"400 to 700 nm": 14, "700 to 1350 nm": 2.7}, "mean_interband_ε2_from_800_to_2500_nm": 0.06}, "ground_state": {"method": "r²SCAN+rVV10", "program": "dft", "energy_above_hull_meV_per_atom": 0, "magnetic_order": "none"}, "notes_on_the_results": {"notes": ["A reflectance is a flat surface's at normal incidence, and the colour is that of its mirror reflection in daylight. They and ε are means over polarisations. The film is free-standing, and the sunlight is AM1.5G. The sphere is far smaller than the wavelength, and a value for a range is a mean over photon energy. The dip is the lowest clear local minimum from 390 to 750 nm, and its place is only rough.", "The crystal is so anisotropic that the film is calculated from the whole tensor of ε, and not from its mean. The film's value is the daylight that passes through flat grains which are much wider than the wavelength, averaged over all their orientations, for unpolarised light that falls face on. A single crystal 10 nm thick would pass 62 to 84%, depending on its orientation. A film whose grains are far smaller than its thickness would pass 69%, by Bruggeman's effective medium. We haven't tested either model of the grains against a measured film, and grains of a size between them can give a value outside both.", "The free electrons' plasma energy is 3.97 eV (0.2 along a, 6.9 along b and 0.2 along c). The plasmon is given for light polarised along b, where the crystal conducts best. That polarisation's ε₁ first rises through zero at 2.55 eV, but with an ε₂ of 3.6 that is too damped to count as a plasmon. With such a loss a zero counts only if its width is under a fifth of its energy, and this one's width is 1.25 eV. The lowest zero that is sharp, or has little loss, is the plasmon at 14.71 eV.", "Up to 8 eV, the mean ε₂ of the transitions between bands has local peaks of 8.4 at 4.0 eV and 8.5 at 6.8 eV. For light polarised along b, the ε₂ of the transitions between bands first reaches 1 at 1.49 eV. A clear window, in which it stays under 1 just above the plasmon, is looked for only where the plasmon lies under 5 eV.", "At 633 nm, by axis, ε is 8.0 + 0.27i along a, −4.6 + 4.7i along b and 7.1 + 0.32i along c. Depending on the polarisation, it reflects 23% along a, 59% along b and 21% along c, a contrast of 38 points.", "Between 0.5 and 5 eV, a small sphere of it in water absorbs with its most prominent peak at 2.18 eV, where its cross-section for each volume is 20 μm² per μm³ and ε is −2.7 + 3.7i for the polarisation that absorbs most. By 5 eV that cross-section has risen further, to 33. The sphere's plasmon needs ε₁ near −3.5 and a small ε₂.", "From 0.3 eV, the lowest energy that is looked at, to 1.92 eV the crystal is hyperbolic: ε₁ is negative for one polarisation and positive for another, and in both larger in size than ε₂. The loss matters least at 1.21 eV, where ε is 7.3 + 0.00i along a, −24 + 2.6i along b and 6.5 + 0.00i along c. Its upper end is set by the negative ε₁, and just beyond it ε is −4.8 + 4.8i along b.", "Its free electrons move almost only along one direction. Such a metal often opens a gap by a Peierls distortion, which needs a larger cell or less symmetry than the relaxation allows."]}, "run_times": {"this_property": ["r²SCAN+rVV10 single point with independent-particle optics (9 atoms, 240 k-points, 94 empty bands): 62 min on 4 vCPUs (AMD EPYC)."]}}